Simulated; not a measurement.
{"formula": "Fe2AuAl", "space_group": "I4/mmm", "property": "orbital make-up of the electronic states", "method": {"name": "r²SCAN, with Löwdin's projections of the states", "program": "our DFT code", "known_error": "In our tests on 61 crystals, our DFT code and VASP agreed within 0.05 eV on a centre and 1 point on a share nine times in ten, but another choice of orbitals often changes a share by 10 to 60% of itself, and typically moves a centre by 0.1 eV, or by 0.3 for an early metal's d and 0.7 for a metal's p."}, "notes": ["Our DFT code projects the states on free atoms' orbitals, made orthogonal by Löwdin's method, and our own script averages over energy, so counts and shares are approximate.", "A shell's centre is the mean energy of the middle 80% of its filled states, over all its element's atoms, and its marks are the means around their 10% and 90% points. Its count includes its share of the bonds, so a formally empty shell has one too.", "Energies are from the Fermi level, and states are counted down to −12 eV, or −17 for Al 3p. A shell may have gaps between its marks, so its centre is a mean and needn't be a level. Weight in a distant band can pull a mark far out, and the centre too.", "Densities of states are of both spins, and are converged to about 5%, except beside narrow peaks and in dips. Those at the Fermi level are averaged over about 0.1 eV, so beside a steep edge they take in its tail.", "The rest of the states lies in shells that aren't named, such as most elements' outer s, or in no orbital, as between the atoms. Most metals' empty p shells aren't projected on, so their neighbours' counts and shares take in part of that weight.", "These states are calculated without spin–orbit coupling, which would split Au 5d.", "The remaining notes are on the crystal's structure and ground state.", "r²SCAN puts the magnetic metals Cr, Fe and Co too low in energy beside many of their compounds, so one that has been made can seem unstable, most of all where that element is among its competing phases.", "r²SCAN can give a metal moments that are too large, or that the real one lacks, and can choose the wrong order."], "structure": {"cell": {"a": 3.666, "c": 8.233}, "sites": [["Fe", "4d", 0, 0.5, 0.25], ["Au", "2a", 0, 0, 0], ["Al", "2b", 0, 0, 0.5]], "relaxed_in": "r²SCAN", "starting_structure": "a calculated one from the Alexandria database"}, "values": {"filled_shells": {"Fe 3d": {"electrons_per_atom": 6.7, "centre_eV": -2.67, "lower_mark_eV": -4.8, "upper_mark_eV": -0.8}, "Au 5d": {"electrons_per_atom": 9.6, "centre_eV": -5.91, "lower_mark_eV": -7.0, "upper_mark_eV": -3.5}, "Al 3p": {"electrons_per_atom": 2.6, "centre_eV": -4.14, "lower_mark_eV": -7.8, "upper_mark_eV": -0.8}}, "states_at_the_fermi_level_per_eV_per_atom": 0.37, "mean_states_per_eV_per_atom_in_ranges_from_the_fermi_level": {"−1.5 to 0 eV": 0.73, "−0.3 to 0 eV": 0.47, "0 to 0.3 eV": 0.37, "0 to 1.5 eV": 0.54}, "shares_at_the_fermi_level_percent": {"Fe 3d": 56, "Al 3p": 17, "Au 5d": 4, "the rest": 22}, "states_at_the_fermi_level_per_eV_per_atom_of_its_element": {"Fe 3d": 0.42, "Au 5d": 0.062, "Al 3p": 0.26}}, "ground_state": {"method": "r²SCAN", "program": "our DFT code", "energy_above_hull_meV_per_atom": 54, "magnetic_order": "ferromagnetic"}, "notes_on_the_results": {"notes": ["Within 1.5 eV of the Fermi level the density of states, per eV and atom and averaged over about 0.1 eV, is highest (0.99) at the lower end of that range. Within 1.5 eV of the Fermi level it is lowest (0.29) at +0.50 eV."]}, "run_times": {"this_property": ["Our DFT code, r²SCAN single point with density of states (4 atoms, 11×11×11 k-mesh, 20×20×20 k-mesh for the density of states, spin-polarised): 22 s on 16 vCPUs (Intel Xeon)."]}}